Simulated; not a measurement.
{"material": "Ba₀.₅Pb₀.₅Hf₀.₂₅Sn₀.₇₅O₃/Sr₀.₅Pb₀.₅Sn₀.₇₅Ti₀.₂₅O₃ on Sr₀.₅Pb₀.₅Sn₀.₇₅Ti₀.₂₅O₃(001)", "family": "junctions of perovskite oxides", "design": {"substrate": "Sr0.5Pb0.5Sn0.75Ti0.25O3", "face": "001", "first": "Ba0.5Pb0.5Hf0.25Sn0.75O3", "second": "Sr0.5Pb0.5Sn0.75Ti0.25O3"}, "junction": "Ba₀.₅Pb₀.₅Hf₀.₂₅Sn₀.₇₅O₃/Sr₀.₅Pb₀.₅Sn₀.₇₅Ti₀.₂₅O₃ on Sr₀.₅Pb₀.₅Sn₀.₇₅Ti₀.₂₅O₃(001)", "structure": "perovskite", "substrate": "Sr₀.₅Pb₀.₅Sn₀.₇₅Ti₀.₂₅O₃", "face": "(001)", "method": {"program": "dft", "version": "0.2.0 for most permittivities and relaxations of superlattices", "settings": "PAW at 520 eV. Each layer is relaxed in r²SCAN as a strained bulk crystal. Its band edges are those of a dielectric-dependent hybrid, which is PBE0 with its share of exact exchange set once to the inverse of the layer's electronic permittivity in r²SCAN. r²SCAN adds the shifts from a finer k-mesh and from spin–orbit coupling. The potentials at the atoms of an r²SCAN superlattice line up the two layers, whose middles are held while the interfaces relax, and the barriers are the mean of its two interfaces'."}, "check_against_measurements": {"summary": "The barrier for holes was compared with five measured junctions (Schafranek et al., 2011; Treske et al., 2015; Baniecki et al., 2017; Kim et al., 2019; Hoffmann et al., 2026), which are too few for a verdict. Two of the five are photoemission values that their authors think 0.3 and 0.4 eV too small, and two more junctions were left out since laboratories disagree. Its mean error was 0.58 eV in a value, more than the measured values' mean size of 0.34 eV, and 0.43 eV in a change between two junctions, which beats predicting no change (0.73 eV) only through one of the five. Two barriers calculated as 1.1 eV were measured as 0.16 and 0.30 eV, and one calculated as −0.54 eV as 0.15 eV. HSE06, which hadn't been chosen beforehand, did better on the same five, with 0.37 eV in a value and 0.16 eV in a change. The barrier for electrons did worse than predicting no change, with a mean error of 1.2 eV on six junctions, whose values were derived from valence offsets and gaps, or from tunnelling fits that their authors call underestimates (Kim et al., 2017 and 2019; Cho et al., 2021). Alloys and the gaps are unchecked.", "properties": {"barrier for holes": {"bar": "missed, with too few cases, an error in a change of 0.43 eV, against a bar of 0.35 and 0.73 for predicting no change, and an error in a value of 0.58 eV, against a bar of 0.17", "least_change_taken_as_resolved": "0.75 eV"}}, "failed": {"barrier for electrons": "an error in a change of 0.83 eV, against a bar of 0.13 and 0.27 for predicting no change"}}, "warnings": "An alloy is one small ordered cell, the interfaces are undoped, and the atoms don't vibrate. Whether a layer could be grown, or would relax its strain, separate or take another structure, is untested. Each bulk layer keeps a centre of inversion, so a ferroelectric is calculated unpolarised. The superlattice's free planes can polarise. In five junctions with a titanate, barring their moves in the plane changed the r²SCAN line-up by up to 0.05 eV. Relaxed in the DFT code's r²SCAN, eleven alloys' lattice constants lay from 0.1% below to 0.8% above the interpolated ones, so an alloy's strains can be out by that much. Two B cations in equal amounts are in rock-salt order, whose gap may be far from a random alloy's. The layers share an AO plane at one interface and a BO₂ plane at the other, and the barriers are the mean of the two. Those planes leave no charge even where the cations' valences differ, so any electron gas is left out.", "definitions": "The barrier for electrons is the second layer's conduction edge less the first's, and that for holes is the first's valence edge less the second's. Of the four methods, the last is the result, and the only one that the check against measurements speaks of. The substrate only sets the lattice in the plane. Strain is positive under tension, against a lattice that in an alloy is interpolated linearly between calculated ones.", "barriers_from_the_first_layer_into_the_second_eV": {"r²SCAN": {"electrons": -0.011, "holes": -0.338}, "HSE06": {"electrons": 0.17, "holes": -0.351}, "dielectric-dependent hybrid": {"electrons": 0.15, "holes": -0.384}, "that hybrid with spin–orbit coupling": {"electrons": 0.068, "holes": -0.389}}, "calculated_alignment": "between straddling and staggered, as one barrier is under 0.1 eV", "layers": [{"material": "Ba₀.₅Pb₀.₅Hf₀.₂₅Sn₀.₇₅O₃", "is_an_ordered_model_of_an_alloy": true, "strains_along_the_cell_vectors_in_the_plane_percent": [-2.13, -2.13], "principal_strains_in_the_plane_percent": [-2.13, -2.13], "strain_along_the_growth_percent": 2.26, "mean_bonds_A": {"Hf–O": 2.065, "Sn–O": 2.055}, "mean_B_O_B_angles_degrees": {"in the plane": 164.2, "across the plane": 171.3}, "electronic_permittivity_r2scan": 4.84, "share_of_exact_exchange": 0.206, "orbitals_of_the_edges_r2scan": {"valence": {"O 2s": 0.005, "O 2p": 0.722, "Sn 5p": 0.012, "Pb 6s": 0.249, "Pb 6p": 0.01}, "conduction": {"O 2s": 0.166, "O 2p": 0.217, "Hf 6s": 0.022, "Hf 5d": 0.009, "Sn 5s": 0.531, "Ba 6s": 0.018, "Pb 6s": 0.022, "Pb 6p": 0.009}}, "gap_eV": {"r²SCAN": 3.237, "HSE06": 3.959, "dielectric-dependent hybrid": 4.306, "that hybrid with spin–orbit coupling": 4.287}, "structure_before_relaxing_A": {"symbols": ["O", "O", "O", "O", "O", "O", "O", "O", "O", "O", "O", "O", "Hf", "Sn", "Sn", "Sn", "Ba", "Pb", "Ba", "Pb"], "cell": [[5.692, 0.0, 0.0], [0.0, 5.692, 0.0], [0.0, 0.0, 8.331032]], "positions": [[1.2807, 1.5653, -0.208303], [4.1267, 1.2807, 0.208303], [1.5653, 4.4113, -0.208303], [4.4113, 4.1267, 0.208303], [0.284563, 0.0, 2.082758], [2.561437, 2.846, 2.082758], [1.2807, 1.5653, 4.373819], [4.1267, 1.2807, 3.957213], [1.5653, 4.4113, 4.373819], [4.4113, 4.1267, 3.957213], [-0.284563, 0.0, 6.248274], [3.130563, 2.846, 6.248274], [0.0, 0.0, 0.0], [2.846, 2.846, 0.0], [0.0, 0.0, 4.165516], [2.846, 2.846, 4.165516], [2.846, 0.0, 2.082758], [0.0, 2.846, 2.082758], [2.846, 0.0, 6.248274], [0.0, 2.846, 6.248274]]}, "structure_after_relaxing_A": {"symbols": ["O", "O", "O", "O", "O", "O", "O", "O", "O", "O", "O", "O", "Hf", "Sn", "Sn", "Sn", "Ba", "Pb", "Ba", "Pb"], "cell": [[5.692, 0.0, 0.0], [0.0, 5.692, 0.0], [-0.016475, 0.025463, 8.409665]], "positions": [[1.578229, 1.292674, 8.345692], [4.416483, 1.588658, 0.019703], [1.259042, 4.128805, 8.389962], [4.097295, 4.424789, 0.063974], [0.058312, 0.109904, 2.11722], [2.648657, 2.80941, 2.120785], [1.175963, 1.67532, 4.289884], [4.044901, 1.221569, 4.187858], [1.630624, 4.495894, 4.221808], [4.499562, 4.042143, 4.119781], [5.617213, -0.084441, 6.292446], [3.026867, 2.908053, 6.28888], [-0.0, 0.0, 0.0], [2.846, 2.846, 0.0], [-0.008238, 0.012732, 4.204833], [2.837762, 2.858732, 4.204833], [2.859541, -0.008631, 2.095772], [0.12261, 2.769073, 2.133775], [2.815984, 0.034094, 6.313894], [-0.139085, 2.94839, 6.27589]]}}, {"material": "Sr₀.₅Pb₀.₅Sn₀.₇₅Ti₀.₂₅O₃", "is_an_ordered_model_of_an_alloy": true, "strains_along_the_cell_vectors_in_the_plane_percent": [0.0, 0.0], "principal_strains_in_the_plane_percent": [0.0, 0.0], "strain_along_the_growth_percent": 0.01, "mean_bonds_A": {"Sn–O": 2.058, "Ti–O": 1.979}, "mean_B_O_B_angles_degrees": {"in the plane": 162.2, "across the plane": 162.3}, "electronic_permittivity_r2scan": 5.04, "share_of_exact_exchange": 0.198, "orbitals_of_the_edges_r2scan": {"valence": {"O 2s": 0.005, "O 2p": 0.709, "Sn 5p": 0.009, "Pb 6s": 0.274}, "conduction": {"O 2s": 0.05, "O 2p": 0.061, "Sn 5s": 0.009, "Sn 5p": 0.05, "Ti 3d": 0.69, "Sr 5s": 0.013, "Pb 6p": 0.125}}, "gap_eV": {"r²SCAN": 2.888, "HSE06": 3.778, "dielectric-dependent hybrid": 4.072, "that hybrid with spin–orbit coupling": 3.965}, "structure_before_relaxing_A": {"symbols": ["O", "O", "O", "O", "O", "O", "O", "O", "O", "O", "O", "O", "Sn", "Sn", "Sn", "Ti", "Sr", "Pb", "Sr", "Pb"], "cell": [[5.692, 0.0, 0.0], [0.0, 5.692, 0.0], [0.0, 0.0, 8.049]], "positions": [[1.2807, 1.5653, -0.201243], [4.1267, 1.2807, 0.201243], [1.5653, 4.4113, -0.201243], [4.4113, 4.1267, 0.201243], [0.284575, 0.0, 2.01225], [2.561425, 2.846, 2.01225], [1.2807, 1.5653, 4.225743], [4.1267, 1.2807, 3.823257], [1.5653, 4.4113, 4.225743], [4.4113, 4.1267, 3.823257], [-0.284575, 0.0, 6.03675], [3.130575, 2.846, 6.03675], [0.0, 0.0, 0.0], [2.846, 2.846, 0.0], [0.0, 0.0, 4.0245], [2.846, 2.846, 4.0245], [2.846, 0.0, 2.01225], [0.0, 2.846, 2.01225], [2.846, 0.0, 6.03675], [0.0, 2.846, 6.03675]]}, "structure_after_relaxing_A": {"symbols": ["O", "O", "O", "O", "O", "O", "O", "O", "O", "O", "O", "O", "Sn", "Sn", "Sn", "Ti", "Sr", "Pb", "Sr", "Pb"], "cell": [[5.692, 0.0, 0.0], [0.0, 5.692, 0.0], [0.01639, -0.03165, 8.049689]], "positions": [[1.241315, 1.590241, 7.757503], [4.030856, 1.187389, 0.199928], [1.677535, 4.472961, 7.849762], [4.467075, 4.070109, 0.292186], [0.338354, 0.058288, 2.017571], [2.564671, 2.833311, 2.067726], [1.428339, 1.474329, 4.268981], [4.171215, 1.368018, 3.834162], [1.537175, 4.292333, 4.215528], [4.280051, 4.186021, 3.780709], [5.370036, -0.089938, 6.032119], [3.143719, 2.827039, 5.981963], [0.0, 0.0, 0.0], [2.846, 2.846, 0.0], [0.008195, -0.015825, 4.024845], [2.854195, 2.830175, 4.024845], [2.867104, -0.092466, 2.059047], [-0.023671, 2.784118, 2.07216], [2.841286, 0.060816, 5.990643], [0.040061, 2.876232, 5.977529]]}}], "superlattice": {"thicknesses_A": {"Ba₀.₅Pb₀.₅Hf₀.₂₅Sn₀.₇₅O₃": 23.1, "Sr₀.₅Pb₀.₅Sn₀.₇₅Ti₀.₂₅O₃": 26.2}, "atoms_held": [1, 3, 6, 8, 11, 14, 17, 20, 23, 26, 29, 31, 34, 36, 39, 42, 45, 48, 51, 53, 56, 59, 63, 66, 70, 73, 76, 79, 82, 85, 89, 92, 95, 98, 102, 105, 108, 111, 115, 118], "structure_before_relaxing_A": {"symbols": ["O", "O", "O", "O", "O", "O", "O", "O", "O", "O", "O", "O", "O", "O", "O", "O", "O", "O", "O", "O", "O", "O", "O", "O", "O", "O", "O", "O", "O", "O", "O", "O", "O", "Hf", "Hf", "Hf", "Sn", "Sn", "Sn", "Sn", "Sn", "Sn", "Sn", "Sn", "Ba", "Ba", "Ba", "Pb", "Pb", "Pb", "Ba", "Ba", "Pb", "Pb", "Pb", "O", "O", "O", "O", "O", "O", "O", "O", "O", "O", "O", "O", "O", "O", "O", "O", "O", "O", "O", "O", "O", "O", "O", "O", "O", "O", "O", "O", "O", "O", "O", "O", "O", "O", "O", "O", "O", "O", "O", "Sn", "Sn", "Sn", "Sn", "Sn", "Sn", "Sn", "Sn", "Sn", "Sn", "Ti", "Ti", "Ti", "Sr", "Sr", "Sr", "Pb", "Pb", "Pb", "Sr", "Sr", "Sr", "Sr", "Pb", "Pb", "Pb"], "cell": [[5.692, 0.0, 0.0], [0.0, 5.692, 0.0], [0.007961, -0.032839, 49.288068]], "positions": [[1.602665, 1.234372, 49.224095], [1.578229, 1.292674, 8.345692], [1.561754, 1.318137, 16.755357], [4.400008, 1.614121, 8.429368], [4.383533, 1.639584, 16.839033], [1.283478, 4.070503, 49.268365], [1.259042, 4.128805, 8.389962], [1.242567, 4.154268, 16.799627], [4.08082, 4.450252, 8.473639], [4.064345, 4.475715, 16.883304], [0.058312, 0.109904, 2.11722], [0.041837, 0.135367, 10.526885], [0.025362, 0.16083, 18.93655], [2.648657, 2.80941, 2.120785], [2.632182, 2.834873, 10.53045], [2.615707, 2.860336, 18.940115], [1.175963, 1.67532, 4.289884], [1.159488, 1.700783, 12.699549], [1.143013, 1.726246, 21.109214], [4.044901, 1.221569, 4.187858], [4.028426, 1.247032, 12.597523], [4.011951, 1.272495, 21.007188], [1.630624, 4.495894, 4.221808], [1.614149, 4.521357, 12.631473], [1.597674, 4.54682, 21.041138], [4.499562, 4.042143, 4.119781], [4.483087, 4.067606, 12.529446], [4.466612, 4.093069, 20.939111], [5.617213, 5.607559, 6.292446], [5.600738, 5.633022, 14.702111], [3.026867, 2.908053, 6.28888], [3.010392, 2.933516, 14.698545], [2.993917, 2.958979, 23.10821], [0.0, -0.0, -0.0], [5.675525, 0.025463, 8.409665], [5.65905, 0.050926, 16.81933], [2.829525, 2.871463, 8.409665], [2.81305, 2.896926, 16.81933], [5.683762, 0.012732, 4.204833], [5.667287, 0.038195, 12.614498], [5.650812, 0.063658, 21.024163], [2.837762, 2.858732, 4.204833], [2.821287, 2.884195, 12.614498], [2.804812, 2.909658, 21.024163], [2.859541, 5.683369, 2.095772], [2.843066, 0.016832, 10.505437], [2.826591, 0.042295, 18.915102], [0.12261, 2.769073, 2.133775], [0.106135, 2.794536, 10.54344], [0.08966, 2.819999, 18.953105], [2.815984, 0.034094, 6.313894], [2.799509, 0.059557, 14.723559], [5.552915, 2.94839, 6.27589], [5.53644, 2.973853, 14.685555], [5.519965, 2.999316, 23.09522], [1.183716, 1.684002, 24.846815], [1.200106, 1.652352, 32.896504], [1.216496, 1.620702, 40.946193], [3.989647, 1.2495, 25.338929], [4.006037, 1.21785, 33.388618], [4.022427, 1.1862, 41.438307], [4.030856, 1.187389, 0.199928], [1.619936, 4.566722, 24.939074], [1.636326, 4.535072, 32.988763], [1.652716, 4.503422, 41.038452], [4.425866, 4.13222, 25.431187], [4.442256, 4.10057, 33.480876], [4.458646, 4.06892, 41.530565], [4.467075, 4.070109, 0.292186], [0.297145, 0.120399, 27.156572], [0.313535, 0.088749, 35.206261], [0.329925, 0.057099, 43.25595], [2.523462, 2.895422, 27.206727], [2.539852, 2.863772, 35.256416], [2.556242, 2.832122, 43.306105], [1.38713, 1.53644, 29.407982], [1.40352, 1.50479, 37.457671], [1.41991, 1.47314, 45.50736], [4.130006, 1.430129, 28.973163], [4.146396, 1.398479, 37.022852], [4.162786, 1.366829, 45.072541], [1.495966, 4.354444, 29.354529], [1.512356, 4.322794, 37.404218], [1.528746, 4.291144, 45.453907], [4.238842, 4.248132, 28.91971], [4.255232, 4.216482, 36.969399], [4.271622, 4.184832, 45.019088], [5.312437, 0.003823, 23.121431], [5.328827, 5.664173, 31.17112], [5.345217, 5.632523, 39.220809], [5.361607, 5.600873, 47.270498], [3.10251, 2.88915, 31.120964], [3.1189, 2.8575, 39.170653], [3.13529, 2.82585, 47.220342], [5.650791, 0.062111, 25.139001], [5.667181, 0.030461, 33.18869], [5.683571, -0.001189, 41.238379], [2.804791, 2.908111, 25.139001], [2.821181, 2.876461, 33.18869], [2.837571, 2.844811, 41.238379], [2.846, 2.846, -0.0], [5.658986, 0.046286, 29.163846], [5.675376, 0.014636, 37.213535], [5.691766, -0.017014, 45.263224], [2.812986, 2.892286, 29.163846], [2.829376, 2.860636, 37.213535], [2.845766, 2.828986, 45.263224], [2.825895, 5.661645, 27.198048], [2.842285, 5.629995, 35.247737], [2.858675, 5.598345, 43.297426], [5.62712, 2.846229, 27.211161], [5.64351, 2.814579, 35.26085], [5.6599, 2.782929, 43.310539], [2.783687, 0.154577, 23.079955], [2.800077, 0.122927, 31.129644], [2.816467, 0.091277, 39.179333], [2.832857, 0.059627, 47.229022], [5.690852, 2.938343, 31.11653], [0.015242, 2.906693, 39.166219], [0.031632, 2.875043, 47.215908]]}, "structure_after_relaxing_A": {"symbols": ["O", "O", "O", "O", "O", "O", "O", "O", "O", "O", "O", "O", "O", "O", "O", "O", "O", "O", "O", "O", "O", "O", "O", "O", "O", "O", "O", "O", "O", "O", "O", "O", "O", "Hf", "Hf", "Hf", "Sn", "Sn", "Sn", "Sn", "Sn", "Sn", "Sn", "Sn", "Ba", "Ba", "Ba", "Pb", "Pb", "Pb", "Ba", "Ba", "Pb", "Pb", "Pb", "O", "O", "O", "O", "O", "O", "O", "O", "O", "O", "O", "O", "O", "O", "O", "O", "O", "O", "O", "O", "O", "O", "O", "O", "O", "O", "O", "O", "O", "O", "O", "O", "O", "O", "O", "O", "O", "O", "O", "Sn", "Sn", "Sn", "Sn", "Sn", "Sn", "Sn", "Sn", "Sn", "Sn", "Ti", "Ti", "Ti", "Sr", "Sr", "Sr", "Pb", "Pb", "Pb", "Sr", "Sr", "Sr", "Sr", "Pb", "Pb", "Pb"], "cell": [[5.692, 0.0, 0.0], [0.0, 5.692, 0.0], [0.007961, -0.032839, 49.288068]], "positions": [[1.241094, 1.600139, 49.148232], [1.578229, 1.292674, 8.345692], [1.559324, 1.316951, 16.737582], [4.400008, 1.614121, 8.429368], [4.374495, 1.635239, 16.859233], [1.660635, 4.466986, 49.182904], [1.259042, 4.128805, 8.389962], [1.234256, 4.149762, 16.781799], [4.08082, 4.450252, 8.473639], [4.066264, 4.469109, 16.896486], [0.095431, 0.146264, 2.135405], [0.041837, 0.135367, 10.526885], [0.065428, 0.157534, 18.932077], [2.595179, 2.799139, 2.121102], [2.632182, 2.834873, 10.53045], [2.572579, 2.873056, 18.943046], [1.193519, 1.654327, 4.345801], [1.159488, 1.700783, 12.699549], [1.173962, 1.705807, 21.172903], [4.063225, 1.242775, 4.186411], [4.028426, 1.247032, 12.597523], [3.992671, 1.254108, 20.99181], [1.608689, 4.475347, 4.251157], [1.614149, 4.521357, 12.631473], [1.633155, 4.583533, 21.16506], [4.466313, 4.070791, 4.096721], [4.483087, 4.067606, 12.529446], [4.483593, 4.088969, 20.794883], [5.604619, 5.608148, 6.300737], [5.600738, 5.633022, 14.702111], [3.037074, 2.910707, 6.294433], [3.010392, 2.933516, 14.698545], [3.096332, 2.956244, 23.084254], [-0.007664, 0.007372, 0.026699], [5.675525, 0.025463, 8.409665], [5.660747, 0.051794, 16.819726], [2.829525, 2.871463, 8.409665], [2.805068, 2.896931, 16.821285], [5.68566, 0.011144, 4.220198], [5.667287, 0.038195, 12.614498], [5.647543, 0.066852, 21.016233], [2.830101, 2.855079, 4.212341], [2.821287, 2.884195, 12.614498], [2.820565, 2.924902, 21.023668], [2.878724, 5.649674, 2.108603], [2.843066, 0.016832, 10.505437], [2.82414, 0.043263, 18.930996], [0.103489, 2.741881, 2.166348], [0.106135, 2.794536, 10.54344], [0.060711, 2.830339, 18.917331], [2.817005, 0.033701, 6.313701], [2.799509, 0.059557, 14.723559], [5.556968, 2.938927, 6.290852], [5.53644, 2.973853, 14.685555], [5.59197, 3.033021, 23.051285], [1.1816, 1.693708, 24.865472], [1.200106, 1.652352, 32.896504], [1.232233, 1.607258, 40.919614], [3.98191, 1.234339, 25.271859], [4.006037, 1.21785, 33.388618], [4.032781, 1.196274, 41.435893], [4.034249, 1.219751, 0.014757], [1.654457, 4.596074, 25.005959], [1.636326, 4.535072, 32.988763], [1.649795, 4.499022, 41.042028], [4.455409, 4.114164, 25.394833], [4.442256, 4.10057, 33.480876], [4.447191, 4.07994, 41.533522], [4.468113, 4.057163, 0.217942], [0.26147, 0.177668, 27.150466], [0.313535, 0.088749, 35.206261], [0.330928, 0.051754, 43.247292], [2.531909, 2.866103, 27.203273], [2.539852, 2.863772, 35.256416], [2.607584, 2.807057, 43.303029], [1.380527, 1.536471, 29.405949], [1.40352, 1.50479, 37.457671], [1.477721, 1.43892, 45.491765], [4.128602, 1.442096, 28.993845], [4.146396, 1.398479, 37.022852], [4.204201, 1.382615, 45.119869], [1.476053, 4.347648, 29.329989], [1.512356, 4.322794, 37.404218], [1.545275, 4.283374, 45.394233], [4.210032, 4.270428, 28.925819], [4.255232, 4.216482, 36.969399], [4.301756, 4.182902, 45.018917], [5.394565, -0.085198, 23.073015], [5.332389, 5.673302, 31.171068], [5.345217, 5.632523, 39.220809], [5.46444, 5.535479, 47.262416], [3.081554, 2.900083, 31.119143], [3.1189, 2.8575, 39.170653], [3.120944, 2.9058, 47.210631], [5.65884, 0.064284, 25.117824], [5.667181, 0.030461, 33.18869], [5.687498, 0.004745, 41.235497], [2.803938, 2.914751, 25.146877], [2.821181, 2.876461, 33.18869], [2.83056, 2.84338, 41.231223], [2.843996, 2.858637, -0.002615], [5.654375, 0.045873, 29.162541], [5.675376, 0.014636, 37.213535], [5.705698, -0.012292, 45.25041], [2.838719, 2.898987, 29.171805], [2.829376, 2.860636, 37.213535], [2.788582, 2.819419, 45.243913], [2.822517, 5.685669, 27.189292], [2.842285, 5.629995, 35.247737], [2.862339, 5.609841, 43.29909], [5.690281, 2.820382, 27.199955], [5.64351, 2.814579, 35.26085], [5.581256, 2.818677, 43.321034], [2.778504, 0.183153, 23.098755], [2.800645, 0.114867, 31.122109], [2.816467, 0.091277, 39.179333], [2.848329, 0.017362, 47.215629], [5.720649, 2.92374, 31.10921], [0.015242, 2.906693, 39.166219], [-0.114233, 2.91158, 47.236329]]}}, "run_times": ["r²SCAN relaxation of a strained layer in the DFT code, 4 runs (20 atoms): 64 to 236 s each on 16 vCPUs (AMD EPYC, Intel Xeon).", "r²SCAN bands and permittivity of a strained layer in the DFT code, 2 runs (20 atoms): 100 to 203 s each on 16 vCPUs (AMD EPYC, Intel Xeon).", "r²SCAN, HSE06, dielectric-dependent hybrid and spin–orbit levels of a strained layer in the DFT code, 2 runs (20 atoms): 133 to 376 s each on 16 vCPUs (AMD EPYC, Intel Xeon).", "r²SCAN relaxation of the superlattice (120 atoms): 287 s on 16 vCPUs (AMD EPYC)."]}